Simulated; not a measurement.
{"formula": "Ca2MnO4", "space_group": "I4_1/acd", "property": "magnetic ground state among collinear orders", "method": {"name": "r²SCAN+U (U = 1.7 eV on Mn)", "program": "dft", "known_error": "On oxides and halides with a U in our tests, it told rightly whether a magnet has a net moment or is an antiferromagnet in 158 of 184, missed measured ordered moments by 0.3 μB on average, and gave an order to 10 of 11 that really have none. Its competing phases and elements may have used one too. Put on one zero, their energies agreed within 0.13 meV per atom in nine of ten, but about one magnetic run in fifty ended in another state."}, "notes": ["The moments are spins alone, and a site's is that within a sphere whose radius is about 0.4 of its atom's shortest bond.", "In our tests on oxides, the gap in r²SCAN with a U missed measured ones by 0.5 eV on average, and was about as often too wide as too narrow."], "caution": "Some of these results are doubtful; see the notes after them.", "structure": {"origin_choice": 2, "cell": {"a": 5.169, "c": 24.134}, "sites": [["Ca", "16d", 0, 0.25, 0.0507], ["Mn", "8a", 0, 0.25, 0.375], ["O", "16d", 0, 0.25, 0.2945], ["O", "16f", 0.2053, 0.4553, 0.125]], "relaxed_in": "r²SCAN+U (U = 1.7 eV on Mn)", "starting_structure": "a calculated one from the Materials Project"}, "values": {"magnetic_order": "antiferromagnetic", "kind_of_order_is_decided_in_this_method": true, "net_moment_μB_per_formula_unit": 0.0, "site_moments_μB": {"Mn": [2.5, -2.5]}, "list_of_orders": [{"order": "the ground state's order (spins opposed in all of the Mn–Mn pairs at 3.66 Å, none at 5.18 Å and half at 6.57 Å)", "energy_meV_per_magnetic_atom": -29}, {"order": "spins opposed in half of the Mn–Mn pairs at 3.66 Å, all at 5.18 Å and half at 6.57 Å", "energy_meV_per_magnetic_atom": -17.9}, {"order": "spins opposed in half of the Mn–Mn pairs at 3.66 Å, none at 5.18 Å and half at 6.57 Å", "energy_meV_per_magnetic_atom": -14.6}, {"order": "parallel spins", "energy_meV_per_magnetic_atom": 0}]}, "ground_state": {"method": "r²SCAN+U", "program": "dft", "energy_above_hull_meV_per_atom": 0}, "notes_on_the_results": {"notes": ["By their coarse meshes of k-points, the list's energies can be several meV off.", "Spins are opposed in all of the Mn–Mn pairs at 3.66 Å and in none at 5.17 Å. The spins form (101) layers 1.3 Å apart, two up and two down. The pairs that O bridges at over 140° are Mn–O–Mn at 3.66 Å (160°), all opposed.", "This is the lowest state found from nine collinear starts. The list's distances and energies, per Mn, are from rougher runs with fewer k-points, on the structure relaxed from parallel spins. With the two compared states relaxed and with the full k-points, this state lies 34 meV per Mn below parallel spins. The list leaves out further states, from +0.2 up."]}}